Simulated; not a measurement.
{"formula": "Bi4SeS2", "space_group": "R-3m", "property": "optical response and colour of a metal", "method": {"name": "r²SCAN+rVV10", "program": "dft", "known_error": "In our tests on 21 metals, its reflectance near 633 nm missed the measured one by 4 percentage points in the median, but by 19 to 28 in copper, TiN and AuAl₂, and in an earlier test by 38 in VN."}, "notes": ["The spectrum is that of independent particles, without local fields or spin–orbit coupling. The free electrons' damping isn't calculated, but taken as 0.1 eV. The transitions between bands are smeared by 0.1 eV, and their lifetimes, which would smooth peaks and dips, are left out.", "A reflectance is a flat surface's at normal incidence, and the colour is that of its mirror reflection in daylight. They and ε are means over polarisations. The film is free-standing and has that mean ε, and the sunlight is AM1.5G. The sphere is far smaller than the wavelength, and a value for a range is a mean over photon energy. The dip is the lowest clear local minimum from 390 to 750 nm, and its place is only rough.", "Local fields would change ε most for light polarised perpendicular to its layers."], "caution": "Some of these results are doubtful; see the notes after them.", "values": {"unscreened_plasma_energy_of_free_electrons_eV": null, "polarisation_of_plasmon_and_onset": "none, as they are those of the mean ε", "lowest_plasmon_eV": null, "interband_onset_eV": null, "reflectance_percent": {"450 nm": 53, "550 nm": 45, "633 nm": 42, "650 nm": 42}, "permittivity_at_633_nm": {"ε1": 12, "ε2": 13}, "dip_in_reflectance": {"wavelength_nm": 610, "reflectance_percent": 42}, "interband_ε2": {"0.5 eV": 28, "0.75 eV": 24, "1 eV": 20, "1.25 eV": 17, "1.5 eV": 15, "2 eV": 13, "3 eV": 26, "5 eV": 5.5}, "colour_CIELAB": {"L*": 73, "a*": -1, "b*": -8, "C*": 8}, "sunlight_absorbed_by_an_opaque_piece_percent": 53, "daylight_through_a_10_nm_film_percent": 26, "width_of_hyperbolic_range_eV": 0.0, "absorption_of_a_small_sphere_in_water_um2_per_um3": {"400 to 700 nm": 7.5, "700 to 1350 nm": 4.5}, "mean_interband_ε2_from_800_to_2500_nm": 20}, "structure": {"cell": {"a": 4.207, "c": 39.907}, "sites": [["Bi", "6c", 0, 0, 0.1447], ["Bi", "6c", 0, 0, 0.2862], ["Se", "3a", 0, 0, 0], ["S", "6c", 0, 0, 0.4143]], "relaxed_in": "r²SCAN+rVV10", "starting_structure": "a calculated one, made by putting other elements into a structure from the Materials Project or the Crystallography Open Database and relaxing it with the learned potential PET-OMat"}, "ground_state": {"method": "r²SCAN+rVV10", "program": "dft", "energy_above_hull_meV_per_atom": 42, "magnetic_order": "none"}, "notes_on_the_results": {"notes": ["In this method it is a semimetal, whose few free carriers depend on how the Fermi level is smeared. Their plasma energy comes out about 1.3 eV (1.5 across c and 0.8 along c), which is too rough to count as a value, and the plasmon gets none either.", "Up to 8 eV, the mean ε₂ of the transitions between bands has a local peak of 26 at 3.0 eV. It is already over 1 at 0.3 eV, the lowest energy that is looked at, so no onset is given.", "At 633 nm, depending on the polarisation, it reflects 43% across c and 40% along c, a contrast of 3 points.", "The absorption of a small sphere of it in water has no strong, clear peak between 0.5 and 5 eV, but rises to 80 μm² per μm³ by 5 eV. The sphere's plasmon needs ε₁ near −3.5 and a small ε₂.", "From 7.47 eV to 8 eV, the highest that is looked at, ε₁ is negative for one polarisation and positive for another, and that is the widest of several such stretches. But to count as hyperbolic it has to be larger in size than ε₂ in both, and no such range is 0.05 eV wide. Within that stretch it comes nearest at 7.60 eV, where ε is −0.54 + 2.8i across c and 0.41 + 2.0i along c."]}, "run_times": {"this_property": ["r²SCAN+rVV10 single point with independent-particle optics (7 atoms, 392 k-points, 56 empty bands): 14 min on 4 vCPUs (AMD EPYC)."]}}